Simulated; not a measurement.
{"molecule": "SiMe3(SH)", "what": "The cross section and rate for the ionisation of trimethyl(sulfanyl)silane by electrons, with its polarisability, in the gas", "formula": "C3H10SSi", "ligands": {"Me": "methyl", "SH": "sulfanyl"}, "about": "Each species is calculated as one molecule in vacuum, in its lowest form found. Molecules are chosen to fill series, and some have never been made.", "series": ["The ions of Si(SH)X3, in the gas", "The ions of SiMe3X, in the gas", "The ions of SiMeₙ(SH), in the gas", "The ions of SiMe₄₋ₙ(SH)ₙ, in the gas"], "method": {"structure": "The lowest form found of the neutral, a singlet, from starts that the learned potential OrbMol-v2 proposed. It was relaxed in ωB97X-D3(BJ), in PySCF.", "cross_section": "The binary-encounter-Bethe (BEB) model of Kim and Rudd (Phys. Rev. A 50, 3954), a formula with no fitted constant, on the binding and kinetic energies of Hartree–Fock orbitals from PySCF 2.15.1. Those are in def2-TZVP. The level with the largest share (96%) of the orbital that ωB97X-D3(BJ)'s ion lacks is moved to ωB97M-V's vertical ionisation energy, as is any that lies above that, and the others keep Hartree–Fock's energies, which are often too deep. The rates depend strongly on those levels, so they're rougher than the peak. It's the total over all the ions that a collision gives, but leaves out excitation followed by autoionisation. Orbitals of like energies are listed together. Atoms beyond Ne have that basis uncontracted, and SBKJC core potentials, after Huo and Kim (Chem. Phys. Lett. 319, 576). Ionisation from those cores is left out.", "on_G₀W₀'s_levels": "The same sum, on ωB97X-D3(BJ)'s orbitals in that basis, with their binding energies from PySCF's G₀W₀ (density-fitted, by analytic continuation), and with no level moved. Each estimates a band of the photoelectron spectrum, without spin–orbit coupling, though beyond about 20 eV a real band often breaks up into satellites. Levels that DFT puts deeper than 40 eV only keep DFT's energies, and are marked so. A level's make-up is Löwdin's, in the free atoms' orbitals.", "dipole_and_polarisability": "ωB97M-V without its VV10 term, in PySCF, with all electrons in x2c-TZVPPall and diffuse functions. The polarisability is the electronic part alone, from the dipole in small static fields."}, "checks_against_measurements": ["On 13 measured peak cross sections of main-group molecules (etchants, CO2 and halides of Si, Ga, Ge and Sn), BEB on Hartree–Fock's levels is off by a mean of 1.54 Å² (20.6%), and it misses the limits that were set beforehand (20% in values, 50% in their differences, and 85% of those with the right sign). Its mean signed error is -9.8%, and its largest is 3.71 Å². Its differences between related molecules are 38% off, and 10 of the 11 that are clearly not zero have the right sign. On those 13, BEB on G₀W₀'s levels is off by 22.7%, and misses the limits too. On 7 more (alcohols, oxides of nitrogen and C2H2), which are too few to judge, the two are off by 12.5% and 20.6%, or 16.1% and 19.5% with a rough value for SiMe4.", "The rates, and the cross sections away from the peak, aren't checked.", "On 240 measured photoelectron bands up to 20 eV, of 50 small closed-shell molecules with no metal (matched in order), G₀W₀ is off by a mean of 0.24 eV (1.6%) and at most 1.0 eV, which passes the limit of 3% that was set beforehand. On 58 measured first bands of closed shells, many with heavy atoms, G₀W₀ is off by a mean of 0.15 eV (1.3%) and at most 0.5 eV, which passes the limit of 3% that was set beforehand. Radicals' aren't checked.", "On 16 measured polarisabilities (of hydrides, halides, three metallocenes and OsO4), ωB97M-V is off by a mean of 0.31 Å³ (3.6%), which passes the limit of 6% that was set beforehand, as do its trends. It had no case like this one, so this counts as unchecked."], "vertical_ionisation_energy_eV": {"ωB97M-V": 9.29, "PBE0-D3(BJ)": 9.09, "r²SCAN-D4": 8.99, "B2GP-PLYP-D3(BJ)": 9.25, "CCSD(T)": 9.38}, "Hartree–Fock_orbitals_[binding_eV,kinetic_eV,electrons]": [[9.9, 20.0, 2, "moved to the ionisation energy"], [11.5, 21.4, 2], [12.1, 27.5, 4], [14.1, 21.9, 2], [14.5, 26.7, 2], [15.0, 24.9, 4], [15.6, 23.2, 6], [17.3, 19.2, 2], [25.3, 33.0, 4], [25.5, 18.9, 2], [26.9, 21.1, 2], [304.9, 435.9, 6]], "BEB_cross_section_Å²": {"10 eV": 0.144, "12 eV": 0.619, "15 eV": 2.13, "20 eV": 5.96, "30 eV": 11.2, "50 eV": 15.2, "70 eV": 15.8, "100 eV": 15.1, "200 eV": 11.6, "500 eV": 6.61, "1000 eV": 3.96}, "its_peak": {"eV": 68, "Å²": 15.8}, "BEB_rate_coefficient_for_Maxwellian_electrons_m³_per_s": {"kT = 2 eV": {"value": 3.9e-16, "with_the_methods'_highest_and_lowest_ionisation_energies": [3.8e-16, 4.5e-16]}, "kT = 3 eV": {"value": 3.2e-15, "with_the_methods'_highest_and_lowest_ionisation_energies": [3.1e-15, 3.4e-15]}, "kT = 5 eV": {"value": 2.1e-14, "with_the_methods'_highest_and_lowest_ionisation_energies": [2.1e-14, 2.2e-14]}, "kT = 10 eV": {"value": 1.1e-13, "with_the_methods'_highest_and_lowest_ionisation_energies": [1.1e-13, 1.1e-13]}}, "on_G₀W₀'s_levels": {"G₀W₀_levels_[binding_eV,kinetic_eV,electrons,make-up]": [[9.5, 20.8, 2, "86% S 3p"], [11.0, 22.5, 2, "59% S 3p, 20% C 2p"], [11.3, 27.7, 4, "60% C 2p"], [13.4, 23.0, 2, "32% S 3p, 31% H 1s"], [13.8, 27.4, 2, "59% C 2p, 39% H 1s"], [14.1, 25.2, 4, "56% C 2p, 36% H 1s"], [14.7, 23.2, 6, "55% C 2p, 32% H 1s"], [16.0, 19.4, 2, "41% C 2p, 22% Si 3s"], [22.1, 21.6, 2, "38% S 3s, 25% H 1s"], [22.3, 33.9, 4, "52% C 2s, 37% H 1s"], [23.3, 18.6, 2, "29% S 3s, 26% C 2s"], [279.0, 435.5, 6, "99% C 1s", "DFT's"]], "BEB_cross_section_Å²": {"10 eV": 0.102, "12 eV": 0.762, "15 eV": 2.66, "20 eV": 6.97, "30 eV": 12.7, "50 eV": 16.9, "70 eV": 17.4, "100 eV": 16.5, "200 eV": 12.5, "500 eV": 7.12, "1000 eV": 4.25}, "its_peak": {"eV": 66, "Å²": 17.4}, "BEB_rate_coefficient_for_Maxwellian_electrons_m³_per_s": {"kT = 2 eV": 4.5e-16, "kT = 3 eV": 3.7e-15, "kT = 5 eV": 2.5e-14, "kT = 10 eV": 1.3e-13}, "agreement": "Its first level, at 9.46 eV, is 2% above ωB97M-V's vertical ionisation energy. Its peak is 10% above that on Hartree–Fock's levels, and its rate at kT = 3 eV is 17% above theirs."}, "in_ωB97M-V": {"dipole_moment_D": 1.77, "mean_polarisability_Å³": 12.9}, "atoms_in_ωB97X-D3(BJ)_Å": "Si 0.000 0.000 0.000; C -1.676 0.574 -0.585; H -2.420 0.513 0.224; H -2.033 -0.039 -1.427; H -1.625 1.622 -0.923; C 0.591 1.016 1.451; H -0.138 0.984 2.275; H 0.735 2.069 1.154; H 1.553 0.639 1.833; C 1.255 0.070 -1.380; H 2.229 -0.325 -1.050; H 0.922 -0.526 -2.244; H 1.408 1.110 -1.714; S -0.304 -2.040 0.611; H 0.972 -2.244 0.976", "run_times": ["ωB97X-D3(BJ) relaxations of a neutral species, with its vibrations, and its single points in four functionals and with spin–orbit coupling, and its ions at that structure, its Hartree–Fock orbitals and its dipole in small fields, in PySCF (15 atoms): 526 s on 4 vCPUs (AMD EPYC).", "ωB97X-D3(BJ) single points of a neutral and its cation, with the neutral's Hartree–Fock orbitals and G0W0 levels, in PySCF (15 atoms): 46 s on 4 vCPUs (AMD EPYC)."]}